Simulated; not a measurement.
{"formula": "FeSi4P4", "space_group": "P1", "property": "surface energy and band edges", "of": {"face": "(1 0 0)", "terminations": ["Si, with P at 0.35 Å, Si at 0.71 Å and Fe at 1.36 Å beneath it as cut", "P, with SiP at 1.27 Å beneath it as cut"]}, "method": {"name": "r²SCAN on a slab, with HSE06 for the band edges that are marked so", "program": "dft", "known_error": "We haven't tested such a face's values against measurement."}, "notes": ["The slab has no spin, so any moment that Fe would take up at the face is left out.", "The cut breaks 11.9 Si–P (2.30 to 2.33 Å) and 3.0 Fe–P (2.30 Å) bonds per nm², for the two new faces together.", "The slab's two sides differ, so its energy and stress are their means, and any pair of numbers is in the order of the terminations.", "The slab is bare and stoichiometric. A learned potential (PET-OMat) chose its cut and starting positions, from which r²SCAN relaxed it, with its middle held. A reconstruction may have been missed.", "The remaining notes are on the crystal's structure and ground state.", "The gap in r²SCAN is typically 20 to 30% too narrow, by our tests."], "caution": "Some of these results are doubtful; see the notes after them.", "values": {"mean_surface_energy_J_per_m2": 1.42, "ionisation_energy_eV": null, "electron_affinity_eV": null, "mean_tensile_surface_stress_averaged_over_directions_N_per_m": 1.5, "outer_atoms_move_out_from_slab_middle_A": [{"Si": -0.1}, {"P": -0.41}]}, "structure": {"cell": {"a": 4.873, "b": 5.545, "c": 6.06, "alpha": 85.34, "beta": 68.37, "gamma": 70.39}, "sites": [["Fe", "1a", 0, 0, 0], ["Si", "1a", 0.2385, 0.3382, 0.431], ["Si", "1a", 0.3458, 0.5999, 0.8853], ["Si", "1a", 0.681, 0.7771, 0.2165], ["Si", "1a", 0.8473, 0.9715, 0.6973], ["P", "1a", 0.1568, 0.0112, 0.3092], ["P", "1a", 0.3296, 0.2194, 0.7686], ["P", "1a", 0.6341, 0.3998, 0.1177], ["P", "1a", 0.7637, 0.6423, 0.5646]], "relaxed_in": "r²SCAN", "starting_structure": "a calculated one from the Materials Project", "slab": {"atoms": 45, "thickness_A": 21.4, "surface_cell": {"a": 5.54, "b": 6.06, "gamma": 85.3}}}, "ground_state": {"method": "r²SCAN", "program": "dft", "energy_above_hull_meV_per_atom": 0, "magnetic_order": "none"}, "notes_on_the_results": {"notes": ["Once relaxed, the slab seems to have an electric field inside, which tilts its levels from one face to the other. So its levels are unreliable, and aren't given as values.", "Relaxing forms new P–P bonds of 2.33 Å.", "It moves P atoms by up to 1.0 Å, so the values are of a face that has rearranged, and may no longer end as it was cut.", "The slab has a gap of at most 0.3 eV, because its faces have states of their own or charge passes between them. Moments or a larger reconstruction could widen the gap and lower the energy."]}, "run_times": {"this_property": ["The learned potential PET-OMat, first guess at the structure, which DFT may not use (9 atoms): 8 s on 4 vCPUs (AMD EPYC).", "The learned potential PET-OMat, screening and relaxations of candidate slabs, 4 runs (at most 128 atoms): from 67 s (1 face) to 7.2 min (16 faces) on 16 vCPUs (AMD EPYC), summing to 11 min.", "r²SCAN single point, 29 runs: from 14 s (27 atoms, 20 k-points, cell with vacuum) to 4.6 min (90 atoms, 49 k-points, cell with vacuum) on 16 vCPUs (AMD EPYC), summing to 38 min.", "r²SCAN single point, 8 runs: from 11 s (9 atoms, 100 k-points) to 24 s (27 atoms, 9 k-points, cell with vacuum) on 4 vCPUs, summing to 2.3 min.", "r²SCAN relaxation in a fixed cell, 11 runs (cell with vacuum): from 15 s (27 atoms, 9 k-points, 6 steps) to 3.2 min (72 atoms, 32 k-points, 7 steps) on 16 vCPUs (AMD EPYC), summing to 11 min.", "HSE06 single point with band energies (9 atoms, 120 k-points, bands at 8 k-points): 27 s on 16 vCPUs (AMD EPYC).", "r²SCAN single point with band energies, 2 runs (9 atoms, bands at 1 k-point): 12 s (60 k-points) and 19 s (120 k-points) on 4 vCPUs (Intel Xeon).", "r²SCAN single point with band energies (45 atoms, 30 k-points, bands at 29 k-points, cell with vacuum): 57 s on 16 vCPUs (AMD EPYC).", "HSE06 single point, 4 runs (cell with vacuum): from 4.3 min (27 atoms, 9 k-points) to 44 min (54 atoms, 10 k-points) on 16 vCPUs (AMD EPYC), summing to 77 min.", "Together these used 37 vCPU-hours.", "These runs were for 6 cuts of its faces together."]}}